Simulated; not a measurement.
{"film": "amorphous In₂O₃", "defect": "an oxygen vacancy", "method": "Plane-wave PAW DFT in VASP 6.6.1, with the potentials In_d, Ga_d_GW, Zn, O and H, at 450 eV, in a periodic amorphous cell of about 72 metal atoms, made self-consistent at the one k-point (¼, ¼, ¼). Each run begins with a rough one in PBEsol, which in a charged cell gives a BRMIX warning, as it starts from neutral atoms. Every run is a single point at a structure that r²SCAN relaxed in our DFT code, in a cell that a learned potential had quenched. A defect's structure is a minimum from a search about one site. It needn't be the lowest there, nor its charge the stable one. The cell has one defect for about 100 O, and a uniform background cancels any charge. Its O are matched to the perfect film's by the least movement, which also names any vacant site, and a distance from the defect is from the nearest of that site and its H. The O K edge is the absorption of X-rays by one O's 1s electron, in the dipole approximation, as the mean of three polarisations. The cell is made self-consistent, without spin, with a whole 1s electron or half of one taken from that O and from the cell, in the meta-GGA r²SCAN or LAK. With that density held, the empty levels are found at four special k-points. A line's energy is its level, plus the cost in total energy of the whole hole in the same functional, plus one constant for each method, which puts crystalline ZnO's highest peak at 537.6 eV, the median of seven published spectra, which span 1.1 eV. Lines are Gaussians, 1 eV wide at half height, and there are no vibrations or excitations of a second electron. Everything is for 528 to 548 eV. The edge is where the cross-section first reaches 0.25 Mb, the mean energy is weighted by it, and a peak is a maximum that stands out by 3% of the highest. An initial-state shift is the depth of r²SCAN's 1s level with no hole, less the mean in the perfect cell. For that, the levels of the half of the atoms that lie furthest from the defect are aligned with the perfect cell's. The O is the hydroxyl's, or at a vacancy the one within 4 Å whose level the vacancy changes most, up or down. It's compared with the O at the same site of the perfect film. A film's spectrum would be the mean over all its O. The initial-state shifts aren't corrected for the charged defect's periodic images or background. In, Ga and Zn count as bonded to O within 2.65, 2.35 and 2.5 Å, and to H within 2.45, 2.2 and 2.25, and H to O within 1.3.", "film's_making": "The film is modelled by 7 cubic, periodic and stoichiometric cells of 180 atoms, with no surface and no hydrogen of their own. A learned potential cooled each from a melt, at 30 K/ps from 1,900 to 700 K, at no pressure. Most compositions were cooled more slowly, but those like this one then tend to crystallise. 5 more of this film's cells were dropped for beginning to crystallise. r²SCAN relaxed the cells to zero pressure, though a cube keeps a shear stress of about 1 GPa, and aged them: it put a vacancy (neutral, and +2) or a proton at each O, or a hydride beside each metal atom, relaxed, undid that and relaxed again, and kept any form that was over 0.04 eV lower with no O–O or metal–metal bond. A wider search can still find lower ones. A sputtered or ALD film isn't made so, and its structure may differ.", "known_errors": "At three sites in r²SCAN with a whole hole, a 3×3×3 mesh in place of the four k-points changed the cross-section by 1% on average, and moved the edge and peaks by at most 0.1 eV, though a faint peak can come or go. No larger cell was tried, and no second code has repeated a spectrum.", "lab_check": "Six measured peaks of crystalline β-Ga₂O₃, In₂O₃ and Mg(OH)₂ were compared with our nearest ones. On the scale that we had fixed beforehand, from the highest peaks of ZnO and MgO, r²SCAN's with a whole hole were 1.0 eV off on average, or 30% of the peaks' spacing, which misses our bar of 15%. That matched different peaks of MgO, so after seeing the spectra we set the scale here on ZnO alone. On it the miss is 0.5 eV (15%) with a whole hole in either functional, which is no fresh test. Half a hole does as well on the oxides, but gives no separate first peak in the hydroxide. The heights weren't checked, and we found no measured spectrum of a film like these or of a defect.", "series": "O K edges: oxygen vacancies in amorphous In₂O₃", "cell": {"name": "cell 7, site 91", "atoms_with_no_defect": "In72 O108", "side_Å": 13.59, "film's_density_g/cm³": 6.77}, "charge": "+2", "metals_about_the_vacant_site_in_the_perfect_film": "In4", "atoms_within_4_Å_of_the_defect_or_described_below,_by_their_numbers_in_this_cell,_xyz_in_Å": "the vacant site: 0.00 0.00 0.00; In 9: 0.65 1.25 -1.60; In 37: 0.94 -0.37 1.88; O 103: -0.06 -0.71 -2.18; O 111: -1.03 0.54 2.09; O 154: 0.68 -2.20 0.92; In 6: -0.53 -2.40 -0.73; O 162: -2.39 -1.30 -0.71; In 10: -2.82 0.04 1.08; O 101: 0.73 2.93 -0.42; O 89: -1.44 1.77 -2.06; O 104: 1.35 1.68 2.46; O 77: 2.80 0.94 -1.78; In 49: -2.16 -0.14 -2.70; O 177: 3.04 -0.91 1.77; O 82: -2.54 -1.70 2.18; O 107: 2.55 -2.59 -1.31; In 52: 2.14 3.16 1.04", "O": "atom 107", "is": "the most changed O within 4 Å", "neighbours_(and_how_many_O_each_metal_has)": "In at 2.06 Å (5 O), In at 2.12 Å (6 O), In at 2.15 Å (6 O)", "from_the_defect_Å": 3.86, "in_the_perfect_film": "In at 2.10 Å (5 O), In at 2.26 Å (6 O), In at 2.27 Å (6 O), In at 2.35 Å (6 O)", "moved_from_there_Å": 0.46, "initial-state_shift_in_r²SCAN_eV": -0.32, "of_which_the_change_from_the_perfect_film_eV": -0.45, "absorption_in_the_perfect_film": {"cross-section_in_Mb_at_every_0.5_eV_from_528_eV": {"r²SCAN, whole hole": "0.00 0.00 0.00 0.00 0.01 0.04 0.14 0.31 0.59 0.92 1.16 1.09 0.80 0.61 0.55 0.58 0.58 0.56 0.56 0.63 0.76 0.85 0.80 0.67 0.56 0.46 0.38 0.31 0.28 0.29 0.30 0.31 0.30 0.27 0.27 0.31 0.35 0.38 0.37 0.36 0.35", "r²SCAN, half a hole": "0.00 0.00 0.00 0.01 0.04 0.10 0.19 0.34 0.57 0.91 1.24 1.21 0.94 0.70 0.65 0.72 0.71 0.67 0.67 0.77 0.93 1.00 0.96 0.88 0.77 0.64 0.49 0.40 0.37 0.36 0.38 0.36 0.31 0.30 0.34 0.38 0.41 0.40 0.38 0.37 0.37", "LAK, whole hole": "0.00 0.00 0.00 0.00 0.01 0.05 0.15 0.33 0.62 0.93 1.13 1.05 0.78 0.62 0.58 0.59 0.55 0.51 0.52 0.58 0.71 0.81 0.75 0.64 0.54 0.45 0.37 0.31 0.29 0.30 0.31 0.31 0.30 0.26 0.27 0.32 0.36 0.38 0.36 0.35 0.35"}, "peaks_in_eV_(and_Mb)": {"r²SCAN, whole hole": "533.1 (1.17), 535.7 (0.59), 538.5 (0.85)", "r²SCAN, half a hole": "533.2 (1.28), 535.7 (0.72), 538.5 (1.00), 546.1 (0.41)", "LAK, whole hole": "533.1 (1.14), 538.5 (0.81)"}, "edge_eV": {"r²SCAN, whole hole": 531.36, "r²SCAN, half a hole": 531.22, "LAK, whole hole": 531.31}, "mean_energy_eV": {"r²SCAN, whole hole": 538.05, "r²SCAN, half a hole": 538.1, "LAK, whole hole": 538.03}}, "absorption_with_the_defect": {"cross-section_in_Mb_at_every_0.5_eV_from_528_eV": {"r²SCAN, whole hole": "0.00 0.00 0.00 0.01 0.03 0.10 0.21 0.36 0.58 0.82 0.97 0.88 0.62 0.54 0.64 0.70 0.67 0.58 0.54 0.62 0.74 0.77 0.72 0.61 0.51 0.44 0.41 0.37 0.34 0.32 0.32 0.33 0.33 0.31 0.34 0.40 0.41 0.38 0.40 0.42 0.44", "r²SCAN, half a hole": "0.00 0.00 0.01 0.03 0.09 0.16 0.24 0.36 0.52 0.77 1.04 0.97 0.74 0.70 0.74 0.78 0.76 0.66 0.65 0.75 0.87 0.95 0.90 0.76 0.66 0.60 0.52 0.46 0.41 0.39 0.40 0.39 0.36 0.37 0.43 0.46 0.44 0.43 0.43 0.45 0.49", "LAK, whole hole": "0.00 0.00 0.00 0.01 0.03 0.11 0.22 0.37 0.59 0.81 0.95 0.88 0.64 0.59 0.67 0.68 0.63 0.53 0.50 0.60 0.72 0.73 0.67 0.56 0.47 0.42 0.41 0.38 0.35 0.34 0.32 0.32 0.31 0.30 0.34 0.39 0.40 0.38 0.40 0.42 0.45"}, "peaks_in_eV_(and_Mb)": {"r²SCAN, whole hole": "533.1 (0.98), 535.5 (0.70), 538.4 (0.77)", "r²SCAN, half a hole": "533.1 (1.07), 535.6 (0.79), 538.6 (0.95), 545.5 (0.46)", "LAK, whole hole": "533.1 (0.96), 535.3 (0.69), 538.3 (0.74)"}, "edge_eV": {"r²SCAN, whole hole": 531.15, "r²SCAN, half a hole": 531.05, "LAK, whole hole": 531.13}, "mean_energy_eV": {"r²SCAN, whole hole": 538.34, "r²SCAN, half a hole": 538.41, "LAK, whole hole": 538.3}}, "change_from_the_perfect_film_eV": {"edge": {"r²SCAN, whole hole": -0.21, "r²SCAN, half a hole": -0.17, "LAK, whole hole": -0.18}, "mean energy": {"r²SCAN, whole hole": 0.29, "r²SCAN, half a hole": 0.31, "LAK, whole hole": 0.27}}, "run_times": ["r²SCAN ground state, with core levels and field gradients, in VASP, 2 runs (179 to 180 atoms): 506 to 587 s each on 16 vCPUs (AMD EPYC, Intel Xeon).", "r²SCAN single point with a core hole, and its absorption at that density, in VASP, 2 runs (179 to 180 atoms): 2,336 to 2,388 s each on 16 vCPUs (AMD EPYC).", "r²SCAN single point with half a core hole, and its absorption at that density, in VASP, 2 runs (179 to 180 atoms): 2,660 to 3,103 s each on 16 vCPUs (Intel Xeon).", "LAK single point with a core hole, and its absorption at that density, in VASP, 2 runs (179 to 180 atoms): 2,282 to 2,868 s each on 16 vCPUs (AMD EPYC, Intel Xeon).", "LAK ground state, with core levels and field gradients, in VASP, 2 runs (179 to 180 atoms): 623 to 981 s each on 16 vCPUs (AMD EPYC)."]}